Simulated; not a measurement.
{"subject": "Segregation of S in place of Al to the Σ7 (321)[-111] symmetric tilt boundary of NiAl (CsCl type)", "series": ["Guests in place of Al at the Σ7 (321)[-111] symmetric tilt boundary of NiAl (CsCl type), in which the guest changes", "S in place of Al at the grain boundaries of NiAl (CsCl type), in which the boundary changes"], "method": "Plane-wave PAW r²SCAN, at a cutoff of 480 eV, with no spin–orbit coupling, zero-point energy or entropy. The periodic cell has 204 sites and one guest for every 0.92 nm² of the boundary, 9.1 Å from its images. Its size is fixed, and its second boundary, whose atoms are held, is 13.2 Å away. The learned potential PET-MAD proposed forms at the boundary from 57 starts. r²SCAN relaxed 9 of those forms, mostly the likeliest to be lowest. The perfect crystal, in a cell of 128 sites, was searched likewise. Throughout, the perfect crystal included, the guest replaces one Al atom. It may prefer another sort of site, which isn't compared here. A guest beside a vacancy wasn't tried, and a large one may lie lower there. Relaxations ran to 0.015 eV/Å, looser than the program's default, on 4 k-points with a Gaussian smearing of 0.25 eV. Each energy is a single point on 24 k-points, at a smearing of 0.15 eV, with a search for lower electronic states, extrapolated to no smearing. In those the program solves a few k-points and interpolates to the rest, which isn't its default, and the search's trials take a coarser mesh. The other cells' meshes are about as dense. The other methods are such single points on r²SCAN's lowest structures, scaled to their own volume of NiAl: PBEsol (360 eV, lengths × 0.9993) and RPBE (360 eV, lengths × 1.0186). Neighbours are an element's atoms up to 1.25 times as far as its nearest. A segregation energy is a form's energy less that of the guest's lowest form in the perfect crystal, so a negative one means that the boundary binds it. Whether the guest would dissolve or precipitate isn't tested.", "known_errors": "In our tests on 6 cases in conducting compounds, twice the area moved the lowest segregation energy by 0.03 eV on average (3% of the mean size, and at most 0.05 eV), and the change in the work of separation by 0.02 eV on average (2% of the mean size, and at most 0.03 eV). Harder searches on other potentials found a form over 0.05 eV lower, in the bulk or at the boundary, in 1 of 20 random cases, and on the faces in 1 of 20. The wider cells were of NiAl, RuAl and TiN, the searches were in those, ZrN and TaN, and neither had a silicide or an antisite.", "lab_check": "Too few measurements could be compared to pass or fail our segregation energies in conducting compounds. Against the only one, a loosely measured free energy in NiAl, r²SCAN bound the guest too strongly, by 438% of the measured size.", "clean_boundary": {"method": "r²SCAN", "crystal": "CsCl type", "sigma": 7, "disorientation_deg": 38.21, "energy_J_m2": 1.101, "excess_volume_A": 0.23, "work_of_separation_J_m2": 3.0, "roomiest_hole_radius_A": 1.91, "roomiest_hole_radius_in_the_bulk_A": 1.6, "repeat_in_coincidence_cells": 1, "found_by": "A search of 787 trials on interatomic potentials, ranked by the learned PET-MAD, varied the grains' slide, the boundary's number of atoms and its repeat, at the crystal's composition. r²SCAN relaxed the lowest candidates, and this is the lowest of those that ended soundly, or the simplest that ties with it."}, "in_the_perfect_crystal": [{"form": "in place of Al", "r²SCAN": {"site_without_the_guest": {"neighbours": "8 Ni at a mean 2.48 Å and 6 Al at a mean 2.86 Å", "Voronoi_volume_A3": 11.7}, "guest_to_neighbours_A": {"Ni": [2.27, 2.29, 2.41, 2.43, 2.45, 2.47, 2.69, 2.74], "Al": [2.77, 2.79, 2.9, 2.95, 3.06, 3.07]}, "guest_Voronoi_volume_A3": 11.6, "largest_move_of_the_host_A": 0.08, "guest_Bader_charge_e": -0.79}}], "at_the_boundary": [{"form": "in place of Al, 0.6 Å from the plane", "such_places_per_nm2": 3.26, "r²SCAN": {"site_without_the_guest": {"neighbours": "7 Ni at a mean 2.46 Å and 6 Al at a mean 2.88 Å", "Voronoi_volume_A3": 12.3}, "guest_to_neighbours_A": {"Ni": [2.27, 2.27, 2.28, 2.29, 2.34, 2.71, 2.73], "Al": [2.57, 2.71, 2.98, 2.98]}, "guest_Voronoi_volume_A3": 11.8, "largest_move_of_the_host_A": 0.64, "guest_Bader_charge_e": -0.92, "segregation_energy_eV": -1.24}}, {"form": "in place of Al, 0.5 Å from the plane", "such_places_per_nm2": 3.26, "r²SCAN": {"site_without_the_guest": {"neighbours": "7 Ni at a mean 2.47 Å and 6 Al at a mean 2.85 Å", "Voronoi_volume_A3": 12.1}, "guest_off_that_site_A": 0.85, "guest_to_neighbours_A": {"Ni": [2.17, 2.22, 2.26, 2.35, 2.71], "Al": [2.58, 2.62, 2.89, 3.09]}, "guest_Voronoi_volume_A3": 12.7, "largest_move_of_the_host_A": 0.82, "guest_Bader_charge_e": -0.96, "segregation_energy_eV": -1.18}}, {"form": "in place of Al, 1.5 Å from the plane (the tightest site)", "such_places_per_nm2": 3.26, "r²SCAN": {"site_without_the_guest": {"neighbours": "7 Ni at a mean 2.41 Å and 5 Al at a mean 2.74 Å", "Voronoi_volume_A3": 11.3}, "guest_to_neighbours_A": {"Ni": [2.23, 2.24, 2.25, 2.25, 2.26, 2.34, 2.78], "Al": [2.58, 2.81, 2.88, 2.91, 2.99]}, "guest_Voronoi_volume_A3": 10.6, "largest_move_of_the_host_A": 0.54, "guest_Bader_charge_e": -0.97, "segregation_energy_eV": -1.12}}, {"form": "in place of Al, 2.0 Å from the plane (the roomiest site)", "such_places_per_nm2": 3.26, "r²SCAN": {"site_without_the_guest": {"neighbours": "7 Ni at a mean 2.55 Å and 7 Al at a mean 2.99 Å", "Voronoi_volume_A3": 13.5}, "guest_off_that_site_A": 0.62, "guest_to_neighbours_A": {"Ni": [2.18, 2.27, 2.36, 2.4, 2.42], "Al": [2.46, 2.94]}, "guest_Voronoi_volume_A3": 13.5, "largest_move_of_the_host_A": 0.36, "guest_Bader_charge_e": -0.9, "segregation_energy_eV": -0.93}}, {"form": "in place of Al, on the plane", "such_places_per_nm2": 3.26, "r²SCAN": {"site_without_the_guest": {"neighbours": "8 Ni at a mean 2.52 Å and 6 Al at a mean 3.00 Å", "Voronoi_volume_A3": 12.7}, "guest_off_that_site_A": 1.11, "guest_to_neighbours_A": {"Ni": [2.21, 2.24, 2.26, 2.28], "Al": [2.36]}, "guest_Voronoi_volume_A3": 13.9, "largest_move_of_the_host_A": 0.69, "guest_Bader_charge_e": -0.94, "segregation_energy_eV": -0.89}}, {"form": "in place of Al, 2.1 Å from the plane", "such_places_per_nm2": 3.26, "r²SCAN": {"site_without_the_guest": {"neighbours": "7 Ni at a mean 2.46 Å and 6 Al at a mean 2.81 Å", "Voronoi_volume_A3": 11.9}, "guest_to_neighbours_A": {"Ni": [2.22, 2.27, 2.31, 2.4, 2.41, 2.42], "Al": [2.66, 2.74, 2.77, 2.89, 2.99, 3.11]}, "guest_Voronoi_volume_A3": 11.5, "largest_move_of_the_host_A": 0.52, "guest_Bader_charge_e": -0.95, "segregation_energy_eV": -0.8}}], "lowest_form": {"segregation_energy_eV": {"r²SCAN": -1.24, "PBEsol": -1.02, "RPBE": -0.96}, "agreement": "The methods agree on the sign. In r²SCAN, PBEsol and RPBE the boundary binds the guest. They span 0.28 eV, or 23% of the largest."}, "cohesion": {"method": "The cell is parted at the weakest cut that was found for the clean boundary (others may be as weak) by 13 Å of vacuum, with a dipole correction, and relaxed. The change in the work of separation is the guest's energy on the faces less that in its lowest form at the boundary (Rice and Wang's measure), so a positive one strengthens it and a negative one embrittles it. This is ideal brittle parting, with no plasticity, and it matters only as far as the guest gathers there. r²SCAN relaxed 4 of the potential's forms on the faces.", "lab_check": "Too few measurements could be compared to pass or fail our changes to cohesion in conducting compounds. r²SCAN had the right sign for 0 of 2 guests that mechanical tests find to strengthen NiAl's boundaries, or for 2 of 2 with the guest left where the cut finds it. No other compound was checked.", "with_the_guest_in_its_lowest_form_on_or_just_under_either_face": {"form": "in place of Al, in the outermost plane of a face that ends in Al and Ni", "r²SCAN": {"site_without_the_guest": {"neighbours": "5 Ni at a mean 2.47 Å and 3 Al at a mean 2.82 Å"}, "guest_to_neighbours_A": {"Ni": [2.27, 2.31, 2.31, 2.4, 2.57], "Al": [2.88, 2.9, 2.9]}, "largest_move_of_the_host_A": 0.15, "guest_Bader_charge_e": -0.78, "change_in_work_function_eV": -0.04, "segregation_energy_eV": -3.08}, "change_in_work_of_separation_eV_per_guest": {"r²SCAN": -1.84, "PBEsol": -1.68, "RPBE": -1.75}, "at_this_coverage": {"r²SCAN": {"J_m2": -0.32, "percent_of_the_clean_work": -10.7}}, "agreement": "The methods agree on the sign. In r²SCAN, PBEsol and RPBE it lowers the work of separation of the boundary. They span 0.16 eV, or 9% of the largest."}, "with_the_guest_left_where_that_cut_finds_it": "the same form"}, "structure": {"about": "The lowest form at the boundary, relaxed in r²SCAN, in Å, from the guest outwards. The boundary is normal to z.", "cell": [[8.267, -6.186, 0.0], [6.614, 6.186, 0.0], [0.0, 0.0, 26.488]], "atoms": "S 0.00 0.00 0.00; Ni -1.03 -0.46 1.97; Ni 0.66 1.74 1.31; Ni -1.09 0.25 -1.99; Ni 2.29 0.09 0.01; Ni 0.60 -2.19 0.59; Al 1.37 0.21 -2.16; Ni 0.55 2.36 -1.20; Al 1.49 -0.45 2.22; Ni -2.73 0.13 -0.04; Al -1.85 1.83 1.44; Al -1.94 -2.23 0.39; Al -0.29 -2.03 -2.62; Al -1.97 2.40 -1.19; Al 3.08 -2.20 0.43; Ni -2.64 -1.93 -2.03; Al -0.19 1.34 3.63; Al -0.17 -2.60 2.91; Al 3.14 1.81 1.48; Al 3.01 2.25 -1.16; Ni 2.24 -1.98 -2.68; Al -0.28 2.02 -3.47; Al -0.27 4.04 0.38; Al -3.53 -0.45 2.11; Ni -1.04 -3.91 -1.13; Al -3.61 0.25 -2.17; Al 1.39 -3.81 -1.20; Ni 0.44 -0.28 -4.26; Ni 3.80 0.24 -2.19; Ni 3.91 -0.46 2.12; Ni 2.32 -2.63 2.88; Ni 2.28 1.35 3.70; Ni 0.63 -0.86 4.44; Ni 2.19 2.05 -3.49; Ni -0.94 -4.32 1.42; Al -1.99 -0.26 -4.21; Ni -2.64 -2.61 2.83; Ni -0.99 3.57 2.84; Al 4.75 0.10 -0.04; Ni -2.68 1.36 3.68; Al 1.46 3.55 2.82; Al 1.50 -4.35 1.45; Al -1.84 -0.86 4.38; Ni -4.26 1.84 1.40; Ni -2.73 3.98 0.56; Ni -2.74 2.06 -3.49; Ni -4.40 -2.24 0.45; Ni -1.03 4.22 -2.60; Ni -4.40 2.29 -1.15; Al 1.44 4.21 -2.49; Al -5.18 0.10 -0.06; Al 2.95 -0.21 -4.34; Ni 0.55 -4.14 -3.52; Al 3.13 -0.87 4.44; Al -1.95 -4.07 -3.44; Al 4.68 -1.99 -2.54; Ni -1.09 -2.43 -5.04; Al 1.37 -2.40 -5.01; Al -3.49 3.57 2.90; Ni 0.61 -6.00 -0.04; Ni -1.16 1.58 -5.73; Ni 0.65 3.11 5.16; Ni -1.04 0.91 5.91; Ni 0.63 -4.83 3.69; Ni -1.01 -3.06 5.19; Al 1.32 1.56 -5.76; Al 4.77 1.36 3.66; Ni -4.32 -0.88 4.37; Al 1.46 0.90 5.97; Al 1.47 -3.06 5.20; Ni 0.57 3.76 -4.95; Ni -4.54 -0.22 -4.31; Al -1.83 3.13 5.18; Ni -6.03 -0.46 2.09; Al -5.14 1.33 3.65; Ni -6.13 0.26 -2.19; Al -1.94 3.79 -4.97; Al -3.59 -2.38 -4.94; Al -0.34 -0.64 -6.56; Al -5.23 2.05 -3.50; Al 6.30 0.22 -2.18; Al 6.39 -0.43 2.12; Ni 3.85 -2.40 -5.00; Al 3.13 3.13 5.17; Al -0.16 -1.31 6.68; Ni 5.38 -0.23 -4.30; Al -0.19 5.32 4.40; Ni 2.13 -0.63 -6.56; Al -3.51 0.89 5.95; Al -3.62 1.57 -5.76; Ni 3.81 1.62 -5.74; Ni -2.83 -0.64 -6.49; Ni 5.60 -0.85 4.40; Ni 3.93 0.92 5.95; Ni 3.95 -3.08 5.20; Ni 2.34 -1.30 6.74; Ni -2.62 -1.30 6.72; Al -0.33 -4.63 -5.78; Ni 2.16 -4.60 -5.78; Ni 0.52 -2.86 -7.33; Al -0.18 2.66 7.46; Al -0.20 -5.28 5.96; Al -0.31 3.34 -7.27; Al 4.62 -0.63 -6.57; Al -1.97 -2.84 -7.30; Ni 0.50 1.13 -8.06; Al -6.98 -0.23 -4.33; Ni 0.57 0.47 8.24; Ni 2.31 2.63 7.52; Ni 2.17 3.33 -7.30; Al 4.81 -1.31 6.68; Ni 0.65 -3.56 7.52; Ni -0.96 4.89 6.72; Al -1.99 1.12 -8.06; Ni -2.66 2.62 7.51; Al 3.00 -2.84 -7.30; Al -5.30 -0.65 -6.56; Al -1.83 -3.52 7.48; Ni -6.00 0.91 5.93; Al -5.11 -1.32 6.66; Al -1.87 0.43 8.28; Ni -2.79 3.34 -7.31; Ni -1.19 5.54 -6.56; Al 2.98 1.13 -8.07; Al 3.13 -3.52 7.48; Al 3.09 0.43 8.30; Ni -1.15 -1.07 -8.85; Al 1.33 -1.07 -8.84; Ni -0.90 -1.74 8.93; Al 1.52 -1.69 8.96; Ni -4.46 1.13 -8.05; Ni -4.39 0.46 8.23; Al -3.63 -1.07 -8.82; Al 1.32 -5.07 -8.08; Ni 3.81 -1.07 -8.85; Al -3.44 -1.69 8.96; Ni 5.46 1.14 -8.08; Ni 5.53 0.46 8.24; Ni 4.06 -1.75 8.92; Ni 0.76 4.44 8.92; Ni -1.04 2.19 9.73; Ni -1.15 2.90 -9.56; Al 1.31 2.91 -9.60; Al 1.44 2.09 9.81; Al -0.34 -3.27 -9.61; Al -1.78 4.49 8.95; Ni 0.51 5.11 -8.84; Ni 2.15 -3.28 -9.56; Al -0.36 0.69 -10.37; Ni -2.80 -3.28 -9.57; Al -3.52 2.08 9.80; Ni 2.11 0.69 -10.40; Al -0.21 -4.10 9.81; Al -3.65 2.91 -9.60; Ni 3.91 2.19 9.74; Al -0.29 0.04 10.74; Al -6.83 0.43 8.29; Ni 2.26 -4.00 9.74; Ni -2.85 0.69 -10.39; Al 6.29 -1.07 -8.84; Ni 0.53 -1.45 -11.15; Ni 0.62 -2.23 11.05; Al 4.60 0.69 -10.37; Ni 2.11 -0.02 11.19; Al -1.96 -1.48 -11.12; Al -1.85 -2.18 11.05; Ni -2.85 -0.02 11.19; Al 3.00 -1.49 -11.13; Al -5.31 0.68 -10.36; Al 3.11 -2.18 11.05; Al 4.67 0.04 10.74; Al -0.20 4.01 11.05; Ni 0.46 -5.50 -10.40; Al -5.25 0.04 10.74; Ni -2.69 3.96 11.05; Ni -4.42 -1.46 -11.14; Ni -4.34 -2.23 11.05; Al -0.31 4.70 -11.12; Ni 0.40 2.43 -11.85; Al -2.04 2.46 -11.78; Ni 0.56 2.00 12.12; Al -1.87 1.97 12.08; Al 2.92 2.46 -11.79; Al 1.27 -3.72 -11.79; Ni -1.26 -3.76 -11.86; Ni 5.49 -1.45 -11.15; Al 3.09 1.97 12.08; Ni -1.12 0.31 -12.73; Ni -1.09 -4.19 12.12; Al 1.44 -4.22 12.08; Al 1.36 0.26 -12.84; Ni -4.56 2.42 -11.85; Ni -4.40 2.00 12.12; Ni 7.07 -0.02 11.19; Ni 3.84 0.31 -12.73; Al -3.60 0.26 -12.84; Al -0.31 -2.00 13.19; Ni 2.16 -2.04 13.19; Ni -2.80 -2.04 13.19; Ni -1.15 4.14 13.19; Al 1.34 4.19 13.19; Ni -6.08 0.31 -12.73; Al 4.65 -2.00 13.19; Al 6.32 0.26 -12.84"}, "run_times": ["relaxations with the learned potential PET-MAD, which propose the guest's sites, 3 runs (128 to 204 atoms): 101 to 539 s each on 16 vCPUs (AMD EPYC).", "r²SCAN relaxation, 2 runs (128 atoms): 86 to 226 s each on 8 vCPUs (AMD EPYC).", "r²SCAN single point, with a search for lower electronic states, in the DFT code, 12 runs (128 to 204 atoms): 30 to 73 s each on one H200.", "PBEsol stresses of the perfect crystal, for its lattice, in the DFT code (2 atoms): 5 s on 16 vCPUs (AMD EPYC).", "PBEsol single point, with a search for lower electronic states, in the DFT code (128 atoms): 18 s on one H100.", "PBEsol single point, with a search for lower electronic states, in the DFT code (128 atoms): 56 s on 16 vCPUs (AMD EPYC).", "RPBE stresses of the perfect crystal, for its lattice, in the DFT code (2 atoms): 7 s on 16 vCPUs (AMD EPYC).", "RPBE single point, with a search for lower electronic states, in the DFT code (128 atoms): 20 s on one H100.", "RPBE single point, with a search for lower electronic states, in the DFT code (128 atoms): 88 s on 16 vCPUs (AMD EPYC).", "r²SCAN relaxation, 7 runs (204 atoms): 12 to 19 s each on one H200.", "r²SCAN relaxation, 16 runs (204 atoms): 122 to 366 s each on 16 vCPUs (AMD EPYC, Intel Xeon).", "PBEsol single point, with a search for lower electronic states, in the DFT code, 4 runs (204 atoms): 21 to 28 s each on one H200.", "RPBE single point, with a search for lower electronic states, in the DFT code, 4 runs (204 atoms): 23 to 34 s each on one H200."]}